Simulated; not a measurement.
{"formula": "HfMn3P2", "space_group": "C2/m", "property": "Bader charges", "method": {"name": "r²SCAN, with Bader's analysis of the density", "program": "our DFT code", "known_error": "In our tests on over 100 crystals, our DFT code's and VASP's mean charges of an element differed by 0.01 e in the median, and by about 0.3 e at most, in perchlorates, where our DFT code's match a calculation with all the electrons."}, "notes": ["Sites are numbered by element in the order of the structure's list, and are given only where an element's atoms differ by 0.05 e or more.", "A Bader charge is not an oxidation state: in a salt it's usually smaller, and in an alloy it also counts how the atoms share the space.", "Our own script averages the atoms' charges, and gives any maximum of the density on a bond between two like atoms of a non-metal or metalloid to those atoms.", "Electrons between the atoms, as in an electride, count as an atom's unless the density has a maximum there.", "The values leave out spin–orbit coupling.", "The remaining notes are on the crystal's structure and ground state.", "r²SCAN can give a metal moments that are too large, or that the real one lacks, and can choose the wrong order."], "values": {"mean_charges_e": {"Hf": 1.67, "Mn": 0.37, "P": -1.4}, "charges_of_unlike_sites_e": {"Hf1": 1.61, "Hf2": 1.7, "Mn1": 0.3, "Mn2": 0.34, "Mn3": 0.39, "Mn4": 0.49, "Mn5": 0.32, "P1": -1.39, "P2": -1.33, "P3": -1.47}, "mean_basin_volumes_Å3": {"Hf": 13.7, "Mn": 10.9, "P": 16.9}}, "structure": {"cell": {"a": 15.33, "b": 3.517, "c": 9.301, "beta": 106.67}, "sites": [["Hf", "2a", 0, 0, 0], ["Hf", "4i", 0.151, 0, 0.6979], ["Mn", "2d", 0, 0.5, 0.5], ["Mn", "4i", 0.0444, 0, 0.3458], ["Mn", "4i", 0.2143, 0, 0.3996], ["Mn", "4i", 0.321, 0, 0.0309], ["Mn", "4i", 0.3809, 0, 0.7897], ["P", "4i", 0.2033, 0, 0.1478], ["P", "4i", 0.3599, 0, 0.528], ["P", "4i", 0.4583, 0, 0.2079]], "relaxed_in": "r²SCAN", "starting_structure": "a calculated one from the Alexandria database"}, "ground_state": {"method": "r²SCAN", "program": "our DFT code", "energy_above_hull_meV_per_atom": 85, "magnetic_order": "ferrimagnetic"}, "run_times": {"this_property": ["Our DFT code, r²SCAN single point with Bader charges (18 atoms, 432 k-points, spin-polarised): 3.0 min on 16 vCPUs (Intel Xeon)."]}}